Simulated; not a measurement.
{"formula": "Nb2Co3Pt2", "space_group": "C2/m", "property": "magnetic moments under pressure", "method": {"name": "r²SCAN, from cells of slightly less and more volume with the shape and atoms relaxed, at 0 K", "program": "dft", "known_error": "In our tests of r²SCAN on three strongly magnetic metals, the net moment's fall with pressure was within 12% of the measured one in two of them, but three times too small in YFe₂, and in 29 crystals whose d ln m/d ln V was 1 or more, another meta-GGA found no magnetic order in half, and typically differed by a factor of two in the rest."}, "notes": ["The values leave out spin–orbit coupling.", "The remaining notes are on the crystal's structure and ground state.", "r²SCAN puts the magnetic metals Cr, Fe and Co too low in energy beside many of their compounds, so one that has been made can seem unstable, most of all where that element is among its competing phases.", "r²SCAN can give a metal moments that are too large, or that the real one lacks, and can choose the wrong order."], "caution": "Some of these results are doubtful; see the notes after them.", "structure": {"cell": {"a": 8.628, "b": 3.755, "c": 6.086, "beta": 98.78}, "sites": [["Nb", "4i", 0.4173, 0, 0.259], ["Co", "2a", 0, 0, 0], ["Co", "4i", 0.2918, 0, 0.8729], ["Pt", "4i", 0.1399, 0, 0.4156]], "relaxed_in": "r²SCAN", "starting_structure": "a calculated one from the Alexandria database"}, "values": {"log_moment_slope_with_log_volume": null, "hydrostatic_bulk_modulus_GPa": null}, "ground_state": {"method": "r²SCAN", "program": "dft", "energy_above_hull_meV_per_atom": 88, "magnetic_order": "ferromagnetic", "kind_of_order_is_decided_in_this_method": false}, "notes_on_the_results": {"notes": ["Under pressure the stress doesn't follow the strain smoothly, as happens near a transition, so the numbers that follow may be far off, and don't count as results. With 2% less and more volume (steps of 0.02 in ln V), and the shape and atoms relaxed, in the same magnetic order, the pressure changes by +4.90 and −1.88 GPa, which is a bulk modulus of 170 GPa. Each 1% of volume changes a by 0.34%, b by 0.00% and c by 0.75%, and the angles too. The integral of the spin density's size, which is 0.73 μB per atom, changes by −6.49% when squeezed and by +11.11% when stretched. Those make no single slope, as where the spin state changes. The squeezed side alone gives a d ln m/d ln V of 3.25 and the stretched side 5.55, and neither counts as a result.", "Its elastic constants didn't settle whether the structure is mechanically stable, and these results are for it with its symmetry kept.", "The remaining notes are on the crystal's structure and ground state.", "The magnetic order is undecided, since the lowest states are too close to rank with confidence."]}, "run_times": {"this_property": ["r²SCAN relaxation in a fixed cell, 9 runs (7 atoms, 960 k-points, spin-polarised): from 63 s (3 steps) to 87 s (6 steps) on 16 vCPUs (Intel Xeon), summing to 11 min."]}}